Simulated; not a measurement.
{"title": "The residual resistivity of amorphous Rh65Ta35", "composition, at.%": {"Rh": 65.0, "Ta": 35.0}, "series": ["The residual resistivity of amorphous Rh–Ta"], "method": "The Kubo–Greenwood formula, summed by our own script on the levels and velocities of plane-wave PAW DFT in VASP 6.6.1, in r²SCAN, PBEsol and LDA, all on structures that PBEsol relaxed at 400 eV on 2×2×2 k-points. Each method has one self-consistent run on each cell, on 8 other inequivalent k-points, at 400 eV, with a Gaussian smearing of 0.1 eV and the PBE PAW datasets Rh and Ta. The runs have no spin, and no moments were tried. A periodic cell conducts perfectly by itself, so each one's conductivity, as a mean over directions, was summed with an added scattering rate η of 0.1 to 0.5 eV (a Lorentzian's half width), and fitted to 1/(ρ + aη) + cη. The result is the cells' mean ρ, and the extrapolation is our own. The atoms are at rest, so it leaves out phonons, as well as grain boundaries, surfaces, spin–orbit coupling and localisation beyond the cell.", "structures found by": "Three glasses of 140 atoms in a cube were quenched on the learned potential PET-MAD-XS, which has no spin, with every mass set to 40 u. Each random packing was held at 4200 K for 4 ps, cooled to 1260 K at a fixed volume, in 20 ps, and then further at zero pressure. The learned potential PET-MAD relaxed its atoms, and PBEsol then relaxed those and its volume. That is a far faster quench than any real one, and a deposited film may be less dense, differently ordered, partly crystalline or of several phases.", "our tests": "We haven't tested the size of the glass's cell, or the speed of its quench.", "lab check": "This method missed its lab check on glasses. r²SCAN (or PBEsol, for one with moments) was off by a factor of 1.5 on average, where our limit for passing is 1.35, against the measured resistivities of 14 amorphous alloys of transition metals with Si, Al or N. It was too low for 12 of them, and sevenfold too low for the richest in Si. It also put two of Ti with Si in the wrong order, among three pairs that differ only in composition. All were of two elements, only one had N, and none had Cu, Ru, Rh, Ir, B, C, O or two transition metals.", "results": {"r²SCAN": {"the residual resistivity, in µΩ·cm": 170, "the same from each cell alone, µΩ·cm": [165, 176, 167], "the same from η of 0.2 to 0.6 eV, µΩ·cm": 168, "states at the Fermi level, per eV and atom": 0.63}, "PBEsol": {"the residual resistivity, in µΩ·cm": 166, "the same from each cell alone, µΩ·cm": [162, 171, 164], "the same from η of 0.2 to 0.6 eV, µΩ·cm": 164, "states at the Fermi level, per eV and atom": 0.68}, "LDA": {"the residual resistivity, in µΩ·cm": 164, "the same from each cell alone, µΩ·cm": [160, 169, 162], "the same from η of 0.2 to 0.6 eV, µΩ·cm": 162, "states at the Fermi level, per eV and atom": 0.68}}, "the methods' range, as % of their mean": 4, "each element's rough share of the states at the Fermi level within the atoms' spheres, in r²SCAN, %": {"Rh": 66, "Ta": 34}, "the relaxed cells, in PBEsol": {"density, g/cm³": 14.2, "shortest and typical distance from an atom of the first element to the nearest of the second, Å": {"Ta–Ta": [2.69, 3.02], "Ta–Rh": [2.33, 2.51], "Rh–Rh": [2.53, 2.64]}}, "the first cell": {"vectors, Å": [[12.872, 0.0, 0.0], [0.0, 12.872, 0.0], [0.0, 0.0, 12.872]], "atoms, Å": [["Rh", 7.79, 0.64, 3.21], ["Rh", 10.34, 4.65, 5.59], ["Rh", 3.2, 6.83, 2.73], ["Rh", 12.72, 9.05, 3.44], ["Rh", 1.62, 6.65, 7.24], ["Rh", 8.28, 8.51, 12.08], ["Rh", 5.54, 11.56, 1.2], ["Rh", 10.7, 0.94, 7.47], ["Rh", 4.95, 4.94, 12.41], ["Rh", 3.33, 11.37, 9.89], ["Rh", 6.65, 11.26, 9.54], ["Rh", 2.77, 3.05, 12.81], ["Rh", 1.0, 0.9, 5.57], ["Rh", 11.65, 5.92, 9.98], ["Rh", 11.09, 8.16, 1.55], ["Rh", 7.28, 0.77, 10.78], ["Rh", 12.5, 11.75, 6.47], ["Rh", 9.06, 2.14, 9.44], ["Rh", 8.67, 2.58, 1.55], ["Rh", 0.44, 1.79, 8.09], ["Rh", 2.59, 9.18, 4.15], ["Rh", 10.87, 10.92, 2.91], ["Rh", 12.07, 1.46, 3.4], ["Rh", 2.71, 8.44, 12.14], ["Rh", 9.23, 7.27, 5.53], ["Rh", 12.59, 10.09, 0.52], ["Rh", 5.33, 8.91, 12.23], ["Rh", 9.02, 7.18, 9.77], ["Rh", 2.42, 11.22, 6.06], ["Rh", 8.39, 11.34, 1.64], ["Rh", 2.49, 5.89, 0.12], ["Rh", 9.38, 4.56, 12.73], ["Rh", 12.74, 12.4, 1.75], ["Rh", 7.72, 5.52, 7.76], ["Rh", 0.47, 6.47, 2.45], ["Rh", 4.66, 1.8, 7.01], ["Rh", 6.54, 3.1, 3.0], ["Rh", 1.2, 12.09, 12.46], ["Rh", 11.83, 7.12, 6.15], ["Rh", 4.17, 2.82, 4.37], ["Rh", 7.64, 4.45, 5.21], ["Rh", 11.33, 5.55, 1.21], ["Rh", 3.42, 5.12, 8.29], ["Rh", 2.59, 8.48, 9.5], ["Rh", 4.82, 11.88, 7.4], ["Rh", 1.07, 4.11, 1.75], ["Rh", 9.23, 12.3, 12.11], ["Rh", 2.03, 0.74, 3.03], ["Rh", 5.38, 5.4, 3.59], ["Rh", 1.48, 6.29, 10.28], ["Rh", 6.17, 12.47, 5.15], ["Rh", 2.81, 5.08, 4.71], ["Rh", 7.22, 3.35, 11.62], ["Rh", 7.39, 9.09, 5.18], ["Rh", 9.82, 11.32, 7.01], ["Rh", 6.69, 8.43, 10.04], ["Rh", 11.44, 11.36, 11.12], ["Rh", 8.7, 11.27, 4.44], ["Rh", 11.35, 2.94, 1.13], ["Rh", 11.26, 3.41, 11.07], ["Rh", 0.45, 9.26, 6.16], ["Rh", 11.37, 8.67, 10.45], ["Rh", 0.75, 12.54, 9.94], ["Rh", 5.34, 8.2, 3.74], ["Rh", 9.23, 4.82, 2.97], ["Rh", 0.86, 2.52, 10.66], ["Rh", 10.3, 8.7, 7.81], ["Rh", 8.68, 0.73, 5.79], ["Rh", 6.58, 3.1, 8.42], ["Rh", 0.1, 7.38, 12.33], ["Rh", 6.97, 8.93, 1.48], ["Rh", 2.96, 2.47, 8.96], ["Rh", 5.07, 12.66, 11.71], ["Rh", 7.28, 6.09, 11.62], ["Rh", 8.67, 6.88, 1.24], ["Rh", 11.14, 3.63, 8.36], ["Rh", 1.99, 10.9, 1.92], ["Rh", 5.28, 2.43, 0.64], ["Rh", 3.4, 0.38, 0.84], ["Rh", 0.34, 4.81, 5.82], ["Rh", 2.39, 3.17, 6.5], ["Rh", 3.05, 8.88, 6.99], ["Rh", 11.9, 4.09, 3.53], ["Rh", 11.76, 0.83, 12.37], ["Rh", 6.44, 6.73, 5.79], ["Rh", 4.9, 2.64, 10.85], ["Rh", 5.14, 7.17, 8.13], ["Rh", 4.07, 9.21, 1.69], ["Rh", 4.0, 11.49, 3.61], ["Rh", 1.28, 10.47, 8.34], ["Rh", 7.16, 0.57, 7.97], ["Ta", 0.8, 1.74, 0.89], ["Ta", 5.06, 4.37, 6.57], ["Ta", 7.1, 10.85, 12.05], ["Ta", 3.95, 7.03, 5.61], ["Ta", 10.08, 10.0, 0.1], ["Ta", 9.43, 2.01, 12.04], ["Ta", 10.3, 5.99, 7.8], ["Ta", 11.97, 2.61, 5.97], ["Ta", 0.04, 7.94, 8.58], ["Ta", 10.41, 6.85, 12.1], ["Ta", 1.13, 7.14, 4.68], ["Ta", 3.5, 0.51, 5.24], ["Ta", 9.09, 9.04, 2.98], ["Ta", 10.24, 0.34, 1.65], ["Ta", 7.11, 0.75, 0.57], ["Ta", 10.89, 9.55, 5.35], ["Ta", 3.46, 10.83, 12.53], ["Ta", 9.02, 4.62, 10.15], ["Ta", 0.78, 4.41, 8.48], ["Ta", 7.54, 6.7, 3.45], ["Ta", 10.97, 6.66, 3.68], ["Ta", 7.59, 8.14, 7.64], ["Ta", 6.45, 10.68, 3.31], ["Ta", 4.37, 7.05, 10.81], ["Ta", 11.56, 1.11, 9.85], ["Ta", 4.83, 9.61, 8.72], ["Ta", 11.68, 10.84, 8.72], ["Ta", 7.07, 4.66, 1.07], ["Ta", 9.58, 2.5, 3.97], ["Ta", 5.08, 0.93, 2.74], ["Ta", 3.77, 4.22, 2.06], ["Ta", 0.85, 9.86, 10.97], ["Ta", 10.89, 12.71, 4.8], ["Ta", 9.03, 9.81, 9.88], ["Ta", 1.55, 8.46, 1.49], ["Ta", 0.74, 11.42, 4.1], ["Ta", 5.88, 5.05, 9.66], ["Ta", 2.73, 0.92, 11.22], ["Ta", 0.24, 4.74, 12.22], ["Ta", 5.22, 6.95, 1.15], ["Ta", 1.42, 2.99, 4.05], ["Ta", 9.11, 12.46, 9.41], ["Ta", 7.37, 11.01, 6.95], ["Ta", 6.65, 2.15, 5.34], ["Ta", 8.9, 3.09, 7.07], ["Ta", 2.94, 4.36, 10.69], ["Ta", 5.03, 0.69, 9.32], ["Ta", 2.33, 0.1, 7.97], ["Ta", 4.82, 9.95, 5.61]]}, "run_times": ["melting and quenching, on the learned potential PET-MAD-XS, 3 runs (140 atoms): 757 to 1,227 s each on 4 vCPUs (AMD EPYC, Intel Xeon).", "relaxations with the learned potential PET-MAD, and not DFT, 3 runs (140 atoms): 37 to 47 s each on 4 vCPUs (AMD EPYC).", "PBEsol relaxation, in VASP, 7 runs (140 atoms): 1,825 to 2,892 s each on 32 vCPUs (AMD EPYC).", "r²SCAN single point with optical matrix elements, in VASP, 3 runs (140 atoms): 1,522 to 2,802 s each on 32 vCPUs (AMD EPYC, Intel Xeon).", "PBEsol single point with optical matrix elements, in VASP, 3 runs (140 atoms): 740 to 1,708 s each on 32 vCPUs (AMD EPYC, Intel Xeon).", "LDA single point with optical matrix elements, in VASP, 3 runs (140 atoms): 1,050 to 1,520 s each on 32 vCPUs (AMD EPYC, Intel Xeon)."]}